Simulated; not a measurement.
{"formula": "Ba3In2As4", "space_group": "C2/c", "property": "dielectric response", "method": {"name": "r²SCAN perturbation theory for the field, and r²SCAN+rVV10 finite displacements for the vibrations, at 0 K", "program": "dft", "known_error": "In our tests against measurements, in r²SCAN, electronic permittivities of main-group and closed-shell compounds were typically 4% too high (65 crystals), and static ones under 20 were 4% off (85, mostly measured at room temperature)."}, "notes": ["In our tests on crystals that have gaps under 1.5 eV and no Pb or Bi, the electronic permittivity was up to 40% off.", "The indices and the reflectance, at normal incidence, hold well below the gap and above the vibrations, and the polarisability is by Clausius and Mossotti's relation. A single permittivity is a mean over directions, and the single index and the reflectance follow from the mean electronic permittivity. The principal indices are listed lowest first, and the birefringence is their spread.", "Tensors have x along a and y in the plane of a and b, and a Born tensor is that of the atom at its site's listed position, with a row for each direction of the field. An element's sites are numbered in the structure's order.", "The listed frequencies are harmonic, at Γ and transverse, with each degenerate set given once. Stability away from Γ wasn't calculated.", "The remaining notes are on the crystal's structure and ground state.", "The gap in r²SCAN+rVV10 is typically 20 to 30% too narrow, by our tests."], "caution": "Some of these results are doubtful; see the notes after them.", "structure": {"cell": {"a": 14.335, "b": 11.154, "c": 7.217, "beta": 90.31}, "sites": [["Ba", "4e", 0, 0.0982, 0.25], ["Ba", "8f", 0.1232, 0.3716, 0.9581], ["In", "8f", 0.204, 0.1231, 0.5835], ["As", "8f", 0.114, 0.3266, 0.472], ["As", "8f", 0.1568, 0.0874, 0.9343]], "relaxed_in": "r²SCAN+rVV10", "starting_structure": "a calculated one from the Open Quantum Materials Database"}, "values": {"static_permittivity": 18.7, "electronic_permittivity": 9.4, "ionic_permittivity": 9.27, "refractive_index": 3.07, "principal_refractive_indices": [2.947, 3.057, 3.187], "birefringence": 0.239, "reflectance_below_the_gap": 0.258, "electronic_polarisability_Å3_per_formula_unit": 50.7, "static_permittivity_tensor": [[16.9, 0, -1.2], [0, 18.3, 0], [-1.2, 0, 20.8]], "electronic_permittivity_tensor": [[8.81, 0, -0.26], [0, 10.2, 0], [-0.26, 0, 9.22]], "born_charges_e": [{"site": "Ba1", "mean": 2.69, "tensor": [[3.68, 0, 0.05], [0, 1.93, 0], [-0.61, 0, 2.48]]}, {"site": "Ba2", "mean": 2.76, "tensor": [[2.66, 0.3, 0.02], [0.39, 3.26, 0.11], [0.18, 0.32, 2.36]]}, {"site": "In", "mean": 2.34, "tensor": [[1.8, 0.14, -0.27], [0.64, 2.79, -0.54], [-0.19, 0.2, 2.42]]}, {"site": "As1", "mean": -3.23, "tensor": [[-3.45, 0.12, -0.08], [-0.08, -3.53, 0.28], [-0.09, 0.27, -2.7]]}, {"site": "As2", "mean": -3.21, "tensor": [[-2.84, 0.05, 0.31], [-0.09, -3.49, 0.15], [0.4, 0.13, -3.3]]}], "infrared_active_frequencies_cm-1": [47, 49, 58, 63, 68, 74, 75, 88, 96, 97, 99, 102, 112, 117, 129, 129, 155, 168, 170, 177, 181, 191, 201, 205], "permittivity_that_each_adds": [1.56, 0.02, 0.22, 0.0, 0.03, 0.17, 0.04, 0.68, 0.18, 0.73, 0.71, 0.37, 0.11, 0.39, 1.13, 0.31, 0.82, 0.02, 0.27, 0.17, 0.62, 0.25, 0.33, 0.14], "other_optical_frequencies_cm-1": [41, 54, 55, 64, 66, 66, 73, 79, 81, 86, 88, 89, 94, 103, 108, 110, 120, 135, 138, 158, 158, 171, 175, 186, 195, 203, 212], "highest_polar_longitudinal_frequency_cm-1": 219}, "ground_state": {"method": "r²SCAN+rVV10", "program": "dft", "energy_above_hull_meV_per_atom": 0, "magnetic_order": "none"}, "notes_on_the_results": {"notes": ["The least direct gap is only 1.15 eV in r²SCAN+rVV10, whose gaps are usually too narrow, so the electronic permittivity and the figures that grow with it may be too large. In our tests r²SCAN's ε∞ was 7% above measurement in GaAs, but 29% in Cu₂O, whose band edge has d states.", "Of the 9.27 that the ions add to the mean permittivity, 1.56 comes from the vibration at 47 cm⁻¹ (kinetic energy 64% Ba, 18% In and 17% As), 1.13 from that at 129 cm⁻¹ (76% As and 17% Ba) and 0.82 from that at 155 cm⁻¹ (78% As and 21% In). The polar vibrations' mean frequency, weighted by what each adds and taken over inverse squares, is 84 cm⁻¹.", "The lowest optical vibration's kinetic energy is 92% Ba, and the highest one's 72% As and 26% In.", "The structure's symmetry forbids piezoelectricity."]}, "run_times": {"this_property": ["r²SCAN+rVV10 finite-difference Γ-point phonons with their ground state (18 atoms, 48 k-points): 9.1 min on 16 vCPUs (Intel Xeon).", "r²SCAN DFPT permittivity and Born charges with their ground state (18 atoms, 48 k-points, 150-point k-mesh for the density and further k-points of its own for the field's response): 3.8 min on 16 vCPUs (AMD EPYC).", "Together these used 3.4 vCPU-hours."]}}